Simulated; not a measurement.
{"formula": "CuAg2Zn3", "space_group": "Cmmm", "property": "plasma frequency and Fermi velocity", "method": {"name": "r²SCAN", "program": "The DFT code and BoltzTraP2 26.3.1", "known_error": "In our tests on 28 metals, its plasma frequencies missed the measured ones by 13% in the median and were mostly too high, most of all in the magnets Fe and FeSn, at 1.7 and 2.6 times the measured."}, "notes": ["BoltzTraP2 interpolated the bands from 1368 irreducible k-points. The sums over the Fermi surface are at 300 K, without spin–orbit coupling. The plasma frequency is Drude's, unscreened. All electrons are taken to have one mean free path λ, which isn't calculated. Correlations that make electrons heavier are left out."], "values": {"plasma_frequency_eV": 7.67, "rms_fermi_velocity_1e5_m_per_s": 12.1, "resistivity_times_mean_free_path_1e-16_ohm_m2": 10.6, "lowest_plasma_frequency_eV": 6.93, "highest_plasma_frequency_eV": 8.31, "resistivity_times_mean_free_path_along_best_axis_1e-16_ohm_m2": 9.28, "resistivity_times_mean_free_path_along_worst_axis_1e-16_ohm_m2": 12.2}, "structure": {"cell": {"a": 4.289, "b": 12.916, "c": 6.287}, "sites": [["Cu", "4i", 0, 0.3421, 0], ["Ag", "2a", 0, 0, 0], ["Ag", "2d", 0, 0, 0.5], ["Ag", "4j", 0, 0.3348, 0.5], ["Zn", "4l", 0, 0.5, 0.2417], ["Zn", "8n", 0, 0.1765, 0.2223]], "relaxed_in": "r²SCAN", "starting_structure": "a calculated one from the Alexandria database"}, "ground_state": {"method": "r²SCAN", "program": "dft", "energy_above_hull_meV_per_atom": 35, "magnetic_order": "none"}, "notes_on_the_results": {"notes": ["The plasma frequency is 8.31 eV along a, 7.70 along c and 6.93 along b, with a root mean square of 7.67. On their own k-mesh, these sums have 0.22 states per eV and atom at the Fermi level.", "The resistivity times λ is 9.28 × 10⁻¹⁶ Ω m² along a, 10.7 along c and 12.2 along b, with a harmonic mean of 10.6."]}, "run_times": {"this_property": ["r²SCAN single point with band energies, 8 runs (12 atoms, 270 k-points): from 10 s (bands at 88 k-points) to 26 s (bands at 684 k-points) on 16 vCPUs, summing to 2.4 min.", "BoltzTraP2, band interpolation and Boltzmann transport, 4 runs (12 atoms, 8 bands): from 13 s (88 irreducible k-points) to 18 s (1,368 irreducible k-points) on 4 vCPUs (AMD EPYC), summing to 62 s.", "Together these used 42 vCPU-minutes."]}}